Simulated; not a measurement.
{"property": "capture of carriers at a defect's level", "host": "diamond", "formula": "C", "space_group": "Fd-3m", "defect": "Sn on a site of C next to an interstitial C", "symbol": "Sn_C–C_i", "level": "(0/-1)", "method": "Every value is calculated by DFT, and not measured, in our plane-wave PAW DFT code. Each is under its method's name: the screened hybrid HSE06; DD-r²SCAN, which is r²SCAN with a share of 1/ε∞ = 0.173 of unscreened exact exchange; the middle-range hybrid HISS; or plain r²SCAN, whose gap is too narrow. The cell has 216 sites, on r²SCAN's lattice, with a shifted 2×2×2 k-mesh and smooth cutoffs centred on 390 eV (HSE06, DD-r²SCAN, HISS and r²SCAN). Each charge's start came from a search of many sites, shapes and spins in r²SCAN and HSE06, on an earlier build, or from further HSE06 relaxations that bettered it. HSE06 relaxed those starts. To find two states that a downhill path joins, one charge's structure is then given the other charge and relaxed. Each method relaxed both states at those spins, and followed each along the line through the minima, with closed shells kept unpolarised. Lower electronic states were searched for at both minima's structures, and not at the other points. The points take a looser SCF tolerance than the default, which moved a test's energy by under 0.2 meV. Where the carrier leaves its orbital on the defect, the difference of the two curves is extended as a straight line. Levels have Kumagai and Oba's correction (Phys. Rev. B 89, 195205), and count from that method's own band edges. Cross-sections follow Alkauskas, Yan and Van de Walle (Phys. Rev. B 90, 075202), on each method's anharmonic curves. All take HSE06's electron–phonon coupling with the bands within 26 meV of the edge, uncorrected for the cell's charge, and a point charge's Sommerfeld factor at HSE06's harmonic mean mass. That analysis is by our own code. There is no spin–orbit coupling, dispersion term, vibrational entropy or narrowing of the gap by vibrations.", "lab_check": {"result": "This kind missed most of the marks that were set before it was compared with measurements. Only its levels passed. The figures are HSE06's, mostly for Si, Ge and GaN, and no gate oxide or silicon nitride was checked.", "levels": "Passed in HSE06 and DD-r²SCAN, and missed in the other two. 55 of 57 were found, and missed by 0.13 eV on average (10% of the gap), and by up to 0.67. DD-r²SCAN's missed by 0.13, HISS's by 0.18 and r²SCAN's by 0.28. Differences within a host missed by 0.14 eV, which is 90% of their mean size, though those over 0.2 eV had the right sign in 93% of pairs. The only three in oxides (Ga₂O₃ and ZnO) were all about 0.4 eV too shallow (34 to 71% of their depth). HSE06's gaps of GaN and AlN are 8% too narrow, and the other hybrids' 5 to 16% too wide. Oxides' gaps may be further off.", "relaxation_energies": "Missed. 20 were too large by 0.17 eV on average (53% of the measured mean), as an offset and not a factor, and the other hybrids' were larger still. In GaN about 0.07 eV of that comes from how the measured ones are defined. Changes within a host were good to 28%, and those over 0.1 eV had the right sign in 96% of pairs. Ten phonon energies were 37% too low, largely as they leave out the ions beyond the cell.", "light": "Missed. All 16 energies were too low, by 0.45 eV on average (17%; DD-r²SCAN's missed by 12% and HISS's by 11%) and by up to 1.3 in ZnO, though changes over 0.2 eV within a host all had the right sign. Ten widths in GaN were within 11% on average, but their order was unreliable.", "cross_sections": "Missed badly. 30 of 44 got a value. The 16 that release under three times their relaxation energy were off by a median factor of 10, and by up to 10⁵. The other 14 were off by a median factor of about 6,000, and by up to 10¹⁰ or more, nearly all too low, as were all 7 at attractive centres.", "barriers": "Missed. The cross-sections' own had a value for only 11, which missed by 0.02 eV on average, or as much as their size. Of the 16 classical barriers on the curves, 8 were under 0.1 eV, and the rest were 0.12 to 2.3 eV. So a high barrier or a small cross-section here doesn't show that the real capture is slow."}, "known_error": "A random sample, of 69 levels of 25 defects, was repeated in HSE06 in a cell about twice as large, at one k-point. In gaps over 2 eV the levels moved by 0.3% of the gap on average, the relaxation energies by 1.5% of their mean and the barriers by 5% of theirs. In narrower gaps those were 1.3%, 7% and 27%, the last mostly in a few cases. Cross-sections typically moved under twofold, but at worst by over 10⁵ (in Ge). By the later, fuller set of those repeats, about one in nine distances between the minima, and one in seven Huang–Rhys factors, moved by 10% or more. Searching 26 crossings in all coordinates changed their barriers by about 20% of their mean, and lowered 5 by over 0.1 eV. In a small cell, VASP's HSE06 repeated 172 sums of the two relaxation energies to 0.3% of their mean in the wider gaps, and to 0.5% in the narrower. In one more it ended in another electronic state, and was 55% higher. A barrier that rests on an extended curve is rough. Searching 61 defects again, with three times the random moves, found a lower state at 7 of their 183 stable charges (4%).", "definitions": "Q is the mass-weighted distance along the straight line from the higher charge's minimum (x = 0) to the lower's (x = 1). A charge's relaxation energy is its energy at the other's structure above its own minimum. Its phonon energy is from the cell's curvature along Q about that minimum, and its Huang–Rhys factor counts the phonons in its relaxation. A barrier on the curves is the least classical energy at which the two states meet, with the carrier at its band's edge. Tunnelling or a crossing off the line can make a real activation energy far lower, and a repulsive centre's field adds to it. Marcus's is (released − λ)²/4λ, for the mean relaxation energy λ, where the two are within twofold. A capture is inverted if it releases more than the final charge's relaxation energy. Light's energies are vertical ones, between the level and that band's edge. They're given where they lie in the gap and both charges keep the carrier on the defect, and don't show that it glows. A width is at half height, for a Gaussian. It takes one vibration along the line for all those in the cell, and so is narrower than they would give wherever soft and stiff ones both take part. A cross-section is for direct capture by many phonons alone, into one final structure, and is the coefficient over √(3kT/m), with the density-of-states mass. It leaves out capture through excited or hydrogen-like states, other vibrations, Auger capture and light, so a real one can be far larger. The carrier is taken to be in its band, though many oxides trap holes by themselves. A host's atom between the sites, with an empty site beside it, has sometimes just swung aside by about 1 Å, with its bonds whole. A small v is a vacancy.", "notes_with_values_in_HSE06_unless_they_name_another_method": ["Some of these results are doubtful; see the notes after them."], "band_gap_eV": {"HSE06": 5.29, "DD-r²SCAN": 5.59, "HISS": 6.02, "r²SCAN": 4.36}, "level_above_valence_band_eV": {"HSE06": 2.11, "DD-r²SCAN": 2.22, "HISS": 2.33, "r²SCAN": 1.72}, "distance_between_the_minima_u½Å": {"HSE06": 0.17, "DD-r²SCAN": 0.17, "HISS": 0.16, "r²SCAN": 0.17}, "longest_move_of_an_atom_Å": {"HSE06": 0.01, "DD-r²SCAN": 0.01, "HISS": 0.01, "r²SCAN": 0.01}, "states": [{"charge": 0, "net_spin_μB": 0, "structure_in_HSE06": "One Sn lies 0.34 Å from a 4-fold site of C, with 8 C at 1.97 to 2.50 Å. One C lies 0.88 Å from a 4-fold site of C, with 3 C at 1.30 to 1.38 Å. One C lies 0.88 Å from a 4-fold site of C, with 3 C at 1.30 to 1.38 Å. A 4-fold site of C is empty, 1.20 Å from the Sn, 1.44 Å from the C and 1.44 Å from the C. Of the host's other atoms, these have drawn apart: C–C from 1.54 to 2.35 Å and C–C from 1.54 to 2.35 Å.", "relaxation_energy_eV": {"HSE06": 0.04, "DD-r²SCAN": 0.04, "HISS": 0.04, "r²SCAN": 0.04}, "phonon_energy_meV": {"HSE06": 108, "DD-r²SCAN": 109, "HISS": 110, "r²SCAN": 105}, "Huang_Rhys_factor": {"HSE06": 0.36, "DD-r²SCAN": 0.37, "HISS": 0.36, "r²SCAN": 0.36}}, {"charge": -1, "net_spin_μB": 1, "structure_in_HSE06": "One Sn lies 0.34 Å from a 4-fold site of C, with 8 C at 1.98 to 2.50 Å. One C lies 0.88 Å from a 4-fold site of C, with 3 C at 1.31 to 1.38 Å. One C lies 0.88 Å from a 4-fold site of C, with 3 C at 1.31 to 1.38 Å. A 4-fold site of C is empty, 1.20 Å from the Sn, 1.45 Å from the C and 1.45 Å from the C. Of the host's other atoms, these have drawn apart: C–C from 1.54 to 2.35 Å and C–C from 1.54 to 2.35 Å.", "relaxation_energy_eV": {"HSE06": 0.04, "DD-r²SCAN": 0.04, "HISS": 0.04, "r²SCAN": 0.04}, "phonon_energy_meV": {"HSE06": 107, "DD-r²SCAN": 108, "HISS": 110, "r²SCAN": 105}, "Huang_Rhys_factor": {"HSE06": 0.36, "DD-r²SCAN": 0.36, "HISS": 0.36, "r²SCAN": 0.35}}], "electron_capture": {"reaction": "Sn_C–C_i(0) + e⁻ → Sn_C–C_i(-1)", "centre": "neutral", "energy_released_eV": {"HSE06": 3.19, "DD-r²SCAN": 3.37, "HISS": 3.69, "r²SCAN": 2.64}, "barrier_on_the_curves_eV": {"HSE06": "over 2.5", "DD-r²SCAN": "over 2.5", "HISS": "over 2.5", "r²SCAN": "over 2.5"}, "Marcus's_barrier_eV": {"HSE06": "over 2.5", "DD-r²SCAN": "over 2.5", "HISS": "over 2.5", "r²SCAN": "over 2.5"}, "emitted_light_eV": {"HSE06": 3.15, "DD-r²SCAN": 3.33, "HISS": 3.65, "r²SCAN": 2.6}, "its_width_at_0_K_eV": {"HSE06": 0.15, "DD-r²SCAN": 0.15, "HISS": 0.15, "r²SCAN": 0.15}, "absorbed_light_that_frees_the_carrier_eV": {"HSE06": 3.23, "DD-r²SCAN": 3.41, "HISS": 3.73, "r²SCAN": 2.68}, "doubts_on_the_cross_section": "In HSE06 the capture releases over three times its relaxation energy, where one vibration gives far too little, and other routes usually take over.", "direct_multiphonon_cross_section_at_300_K_cm²": {"HSE06": "under 1e-24", "DD-r²SCAN": "under 1e-24", "HISS": "under 1e-24", "r²SCAN": "under 1e-24"}, "in_HSE06": {"coupling_eV_per_u½Å": 0.076, "coupling_taken_at": "Sn_C–C_i(-1)", "Sommerfeld_factor_at_300_K": 1.0}}, "hole_capture": {"reaction": "Sn_C–C_i(-1) + h⁺ → Sn_C–C_i(0)", "centre": "attractive", "energy_released_eV": {"HSE06": 2.11, "DD-r²SCAN": 2.22, "HISS": 2.33, "r²SCAN": 1.72}, "barrier_rests_on_an_extended_curve_in": "HSE06, DD-r²SCAN, HISS and r²SCAN", "barrier_on_the_curves_eV": {"HSE06": "over 2.5", "DD-r²SCAN": "over 2.5", "HISS": "over 2.5", "r²SCAN": "over 2.5"}, "Marcus's_barrier_eV": {"HSE06": "over 2.5", "DD-r²SCAN": "over 2.5", "HISS": "over 2.5", "r²SCAN": "over 2.5"}, "emitted_light_eV": {"HSE06": 2.07, "DD-r²SCAN": 2.18, "HISS": 2.29, "r²SCAN": 1.68}, "its_width_at_0_K_eV": {"HSE06": 0.15, "DD-r²SCAN": 0.16, "HISS": 0.16, "r²SCAN": 0.15}, "absorbed_light_that_frees_the_carrier_eV": {"HSE06": 2.14, "DD-r²SCAN": 2.26, "HISS": 2.37, "r²SCAN": 1.76}, "doubts_on_the_cross_section": "In HSE06 the capture releases over three times its relaxation energy, where one vibration gives far too little, and other routes usually take over. An attractive centre often captures much faster through its hydrogen-like states.", "direct_multiphonon_cross_section_at_300_K_cm²": {"HSE06": "under 1e-24", "DD-r²SCAN": "under 1e-24", "HISS": "under 1e-24", "r²SCAN": "under 1e-24"}, "in_HSE06": {"coupling_eV_per_u½Å": 0.022, "coupling_taken_at": "Sn_C–C_i(-1)", "Sommerfeld_factor_at_300_K": 16.0}}, "agreement_between_methods": {"the_level_lies": {"in the gap's lower half": "HSE06, DD-r²SCAN, HISS and r²SCAN"}, "the_lower_barrier_on_the_curves_is": {"neither, within 0.05 eV or both too high": "HSE06, DD-r²SCAN, HISS and r²SCAN"}, "the_electron's_capture_is": {"inverted": "HSE06, DD-r²SCAN, HISS and r²SCAN"}, "the_hole's_capture_is": {"inverted": "HSE06, DD-r²SCAN, HISS and r²SCAN"}, "range_of_λ_among_the_hybrids_as_percent_of_its_mean": 3}, "atoms_in_HSE06": {"orbital_that_takes_the_carrier": "By Löwdin's projections at x = 0.5 and one k-point, which can make like atoms differ, it has 18% on C9 (mostly p), 18% on C4 (mostly p), 17% on C3 (mostly p) and 17% on C10 (mostly p), and 5% on the half of the atoms that is furthest from the defect.", "bonds_and_near_distances_that_change_most_Å_from_0_to_-1": ["C2–C1 1.296 → 1.307", "Sn1–C3 2.043 → 2.053", "C4–Sn1 2.043 → 2.053", "C7–Sn1 2.438 → 2.428", "C12–C9 1.513 → 1.505", "C10–C13 1.513 → 1.505"], "columns": "atom | place at x = 0, in Å from the defect's middle | move to x = 1, in Å | moments at x = 0 and 1, in μB", "nearest_atoms": ["C1 | -0.84 -0.74 -0.08 | 0.00 -0.01 -0.01 | 0.05 0.07", "C2 | 0.08 -0.74 0.84 | 0.01 -0.01 0.00 | 0.05 0.07", "Sn1 | 0.73 1.08 -0.73 | 0.00 0.00 0.00 | -0.03 0.04", "C3 | 1.33 -0.28 0.67 | 0.00 -0.01 0.01 | -0.12 0.02", "C4 | -0.67 -0.28 -1.33 | -0.01 -0.01 0.00 | -0.12 0.02", "C5 | -0.21 -1.56 1.91 | -0.01 0.00 0.00 | 0.00 0.01", "C6 | -1.91 -1.56 0.21 | 0.00 0.00 0.01 | 0.00 0.01", "C7 | -0.97 1.40 0.97 | 0.01 0.00 -0.01 | 0.39 0.39", "C8 | 2.00 0.25 -2.00 | 0.00 0.00 0.00 | 0.03 0.04", "C9 | 1.97 2.35 0.13 | 0.01 0.00 0.00 | -0.12 0.01", "C10 | -0.13 2.35 -1.97 | 0.00 0.00 -0.01 | -0.12 0.01", "C11 | -1.76 0.47 -1.94 | 0.00 -0.01 0.00 | -0.01 0.00", "C12 | 2.82 1.37 0.91 | 0.00 0.01 0.00 | -0.01 0.00", "C13 | -0.91 1.37 -2.82 | 0.00 0.01 0.00 | -0.01 0.00"]}, "curves_in_HSE06": {"columns": "x | Q in u½Å | the cell's energy in eV above its own minimum, of Sn_C–C_i(0) | of Sn_C–C_i(-1). Brackets mark a point that the curve leaves out, as one charge's electrons are changing their state there or before it, and a dash one that wasn't obtained.", "points": ["-8.17 | -1.37 | 2.601 | 3.229", "-6.00 | -1.00 | 1.401 | 1.879", "-3.93 | -0.66 | 0.600 | 0.931", "-1.90 | -0.32 | 0.140 | 0.322", "0.00 | 0.00 | 0.000 | 0.038", "0.50 | 0.08 | 0.010 | 0.010", "1.00 | 0.17 | 0.039 | 0.000", "2.91 | 0.49 | 0.329 | 0.140", "4.96 | 0.83 | 0.953 | 0.600", "7.06 | 1.18 | 1.925 | 1.400", "9.26 | 1.55 | (2.978) | 2.598"]}, "host_crystal": {"primitive_cell_Å": ["0.0000 1.7799 -1.7799", "-1.7799 -1.7799 0.0000", "0.0000 1.7799 1.7799"], "supercell_matrix": [[-3, 0, 3], [-3, 0, -3], [-3, -6, -3]], "nearest_image_Å": 10.7, "means_over_directions_in_r²SCAN": {"optical_permittivity": 5.78, "static_permittivity": 5.78}, "masses_of_one_band_and_valley_in_HSE06": {"electron": {"density_of_states": 0.48, "harmonic_mean": 0.37}, "hole": {"density_of_states": 0.61, "harmonic_mean": 0.33}}}, "notes_on_the_results": {"notes_with_values_in_HSE06_unless_they_name_another_method": ["This Sn_C–C_i(0) lies 0.77 eV above the lowest that was found at that charge, and so is metastable. The level between the two charges' lowest states is at 2.88 eV from the valence band's edge."]}, "run_times": ["HSE06 relaxation and search for lower electronic states in our DFT code, 4 runs (217 atoms): 25 to 47 s each on one H100.", "HSE06 in our DFT code: both charges' relaxations, the points of both curves, and the searches for lower electronic states (217 atoms): 208 s on one H100.", "HSE06 relaxation of the perfect supercell, and band edges in the primitive cell, in our DFT code (216 atoms): 9 s on one H200.", "HSE06 electron–phonon couplings with the band edges in our DFT code (217 atoms): 116 s on one H100.", "DD-r²SCAN in our DFT code: both charges' relaxations, the points of both curves, and the searches for lower electronic states (217 atoms): 285 s on one H100.", "DD-r²SCAN relaxation of the perfect supercell, and band edges in the primitive cell, in our DFT code (216 atoms): 15 s on one H200.", "HISS in our DFT code: both charges' relaxations, the points of both curves, and the searches for lower electronic states (217 atoms): 361 s on one H100.", "HISS relaxation of the perfect supercell, and band edges in the primitive cell, in our DFT code (216 atoms): 27 s on one H200.", "r²SCAN in our DFT code: both charges' relaxations, the points of both curves, and the searches for lower electronic states (217 atoms): 1,673 s on 32 vCPUs (AMD EPYC 9755).", "r²SCAN relaxation of the perfect supercell, and band edges in the primitive cell, in our DFT code (216 atoms): 27 s on 32 vCPUs (Intel Xeon)."]}